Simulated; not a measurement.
{"formula": "V5Sn", "space_group": "Cmmm", "property": "altermagnetism and spin splitting", "method": {"name": "r²SCAN", "program": "dft", "known_error": "Its classing of a given order agreed with a second analysis for all 137 antiferromagnets in our tests, so it is as sure as the calculated order and structure."}, "notes": ["In the calculated order, spins are opposed in all of the V2–V2 pairs at 2.79 Å and in all of the V1–V2 pairs at 3.16 Å. An element's sites are numbered as they come in the structure. The real crystal's pattern can be another.", "The values leave out spin–orbit coupling."], "caution": "The crystal's structure or ground state is in some doubt; see the notes after the results.", "structure": {"cell": {"a": 4.355, "b": 12.629, "c": 3.191}, "sites": [["V", "2a", 0, 0, 0], ["V", "4i", 0, 0.319, 0], ["V", "4j", 0, 0.163, 0.5], ["Sn", "2c", 0.5, 0, 0.5]], "relaxed_in": "r²SCAN", "starting_structure": "a calculated one from the Alexandria database"}, "values": {"is_altermagnet": false, "largest_spin_moment_within_a_sphere_μB": 1.0}, "ground_state": {"method": "r²SCAN", "program": "dft", "energy_above_hull_meV_per_atom": 37, "magnetic_order": "antiferromagnetic"}, "notes_on_the_results": {"notes": ["It isn't an altermagnet, since a translation takes one spin's atoms to the other's, which makes the two spins' bands the same at every k-point. None of the orders that were searched is one.", "The remaining notes are on the crystal's structure and ground state.", "DFT often gives a metal weak moments that the real one lacks, so this one's may not be real."]}}